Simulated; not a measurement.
{"formula": "Mg2Au5Ga", "space_group": "Pbam", "property": "relaxed structure and formation energy", "method": {"name": "r²SCAN", "program": "dft", "known_error": "On alloys and other crystals with few anions or none in our tests, it missed measured formation enthalpies by 0.05 eV per atom and volumes by 1.5% on average. Its competing phases and elements may have used any of our builds. Put on one zero, their energies agreed within 0.13 meV per atom in nine of ten, but about one magnetic run in fifty ended in another state."}, "notes": ["A learned potential took the relaxation's first steps, and DFT finished it. No distortion of lower symmetry was looked for, except any that an order of spins or orbitals brings, so the crystal may be unstable against one.", "The values with spin–orbit coupling rest on a further run, with no atom moved. All the others leave it out.", "The hull is built from a list of measured and predicted phases of these elements, in the same method. Most of those were relaxed by a learned potential and then loosely by DFT, which in a few left the potential's cell as it was.", "In our tests the cohesive energies of 22 transition metals missed by 0.4 eV per atom on average, and a compound carries its elements' errors in proportion.", "The states at the Fermi level are averaged over about 0.1 eV.", "A label such as Au1 counts that element's sites, in the structure's order.", "The formation energy is relative to hcp Mg, fcc Au and α-Ga.", "Our list of phases has no other structure of this formula, so none was compared."], "structure": {"cell": {"a": 5.655, "b": 11.201, "c": 4.326}, "sites": [["Mg", "4g", 0.1818, 0.1411, 0], ["Au", "2b", 0, 0, 0.5], ["Au", "4g", 0.1887, 0.396, 0], ["Au", "4h", 0.0616, 0.7418, 0.5], ["Ga", "2d", 0, 0.5, 0.5]], "relaxed_in": "r²SCAN", "before_relaxation": {"source": "a calculated one from the Alexandria database", "space_group": "Pbam", "cell": {"a": 5.773, "b": 11.213, "c": 4.378}, "sites": [["Mg", "4g", 0.1757, 0.139, 0], ["Au", "2b", 0, 0, 0.5], ["Au", "4g", 0.1816, 0.3934, 0], ["Au", "4h", 0.0714, 0.7428, 0.5], ["Ga", "2d", 0, 0.5, 0.5]]}}, "values": {"formation_energy_eV_per_atom": -0.389, "energy_above_hull_meV_per_atom": 34, "cohesive_energy_eV_per_atom": 3.31, "band_gap_eV": 0.0, "states_at_fermi_level_per_eV_per_atom": 0.25, "unenhanced_sommerfeld_coefficient_mJ_per_K2_per_mol_of_atoms": 0.6, "density_g_per_cm3": 13.37, "volume_Å3_per_atom": 17.13, "magnetic_order": "none", "formation_energy_with_spin_orbit_eV_per_atom": -0.396, "band_gap_with_spin_orbit_eV": 0.0, "states_at_fermi_level_with_spin_orbit_per_eV_per_atom": 0.26, "dimensions_of_bonding": 3, "is_polar": false, "nearest_neighbours_Å": {"Au–Ga": 2.68, "Mg–Au": 2.82}, "neighbours": {"Mg": "10 Au at 2.82 to 2.90 Å and 2 Ga at 3.23 Å [cuboctahedron]", "Au1": "2 Ga at 2.83 Å, 4 Mg at 2.87 Å and 6 Au (2 at 2.91 and 4 at 3.02 Å) [cuboctahedron]", "Au2": "2 Ga at 2.68 Å, 4 Mg at 2.82 to 2.90 Å and 7 Au at 3.01 to 3.16 Å", "Au3": "1 Ga at 2.73 Å, 7 Au at 2.83 to 3.11 Å and 4 Mg (2 at 2.84 and 2 at 2.88 Å) [cuboctahedron]", "Ga": "8 Au (4 at 2.68, 2 at 2.73 and 2 at 2.83 Å) and 4 Mg at 3.23 Å [distorted cuboctahedron]"}, "shortest_distances_of_other_pairs_Å": {"Mg–Mg": 3.73}, "lowest_mixture_of_other_formulas": [{"formula": "MgAu3", "space_group": "Cmcm", "share_of_atoms": 0.5, "formation_energy_eV_per_atom": -0.408, "structure_is_from": "the Materials Project"}, {"formula": "MgAu2Ga", "space_group": "P6_3/mmc", "share_of_atoms": 0.5, "formation_energy_eV_per_atom": -0.438, "structure_is_from": "the Materials Project"}], "energy_above_that_mixture_meV_per_atom": 34}, "notes_on_the_results": {"notes": ["The relaxed crystal is itself among the listed phases, one from Alexandria.", "No lower state came from starting with parallel spins."]}, "run_times": {"relaxation_and_ground_state": ["The learned potential PET-MAD, first guess at the structure, which DFT may not use (16 atoms): 12 s on 4 vCPUs (Intel Xeon).", "r²SCAN single point, 2 runs (16 atoms): 26 s (126 k-points, light settings) and 41 s (32 k-points, spin-polarised) on 4 vCPUs (Intel Xeon).", "r²SCAN single point, 3 runs (16 atoms): from 6 s (126 k-points, spin-polarised, light settings) to 12 s (288 k-points) on 16 vCPUs, summing to 25 s.", "r²SCAN relaxation, 2 runs (16 atoms): 24 s (140 k-points, 7 steps) and 42 s (288 k-points, 6 steps) on 16 vCPUs (Intel Xeon).", "r²SCAN single point with band energies (16 atoms, 180 k-points, bands at 177 k-points): 15 s on 16 vCPUs (AMD EPYC).", "r²SCAN single point with density of states (16 atoms, 64 k-points, 512-point k-mesh for the density of states): 21 s on 16 vCPUs (Intel Xeon).", "r²SCAN+SOC single point with density of states (16 atoms, 64 k-points, 512-point k-mesh for the density of states): 49 s on 16 vCPUs (Intel Xeon).", "Together these used 52 vCPU-minutes."]}}